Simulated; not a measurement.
{"formula": "Si3N4", "space_group": "P31c", "property": "point defect", "of": {"defect": "Nb on Si's site", "site": ["Si", "6c", 0.082, 0.5125, 0]}, "method": {"name": "HSE06 supercell at one k-point, with the atoms relaxed from where r²SCAN left them after a search in PBEsol, and corrected for its size, with r²SCAN's changes of energy in a larger supercell of 168 atoms", "program": "VASP 6.6.1, with our DFT code for the band gap and the permittivities, and pydefect 0.10.1 for the correction", "known_error": "Twenty donors' levels were 0.13 eV from measured ones on average, but the eight deeper than 0.1 eV were 0.3 off and the worst 1.2; those tests had no larger supercell and no relaxation in the hybrid. This method failed a later check on impurities of many sorts, though it would have passed without the cases in Ge. It missed 11 of 52 measured levels, and we allowed at most a fifth. With each missed one put at a band edge, it was off by 17% of the gap on average, and a guess of mid-gap by 24%. That leaves out 54 more, which it hadn't settled or hadn't been run for. Of the 33 in hosts other than Ge it missed 2, and was off by 9%, against that guess's 24%."}, "notes": ["Where Nb has a partly filled d or f shell, its levels are less sure, since its starting structures and spins come from semilocal functionals, and a hybrid too can misplace such a shell.", "Each charge's spin was chosen at a k-point that splits degenerate levels, and in PBEsol unless another came close there, so a higher one may be the true one. Only the nearest neighbours are listed, so longer bonds may be left out. An element's sites are numbered in the order in which the structure lists them.", "The remaining notes are on the crystal's structure and ground state.", "The gap in r²SCAN is typically 20 to 30% too narrow, by our tests."], "caution": "Some of these results are doubtful; see the notes after them.", "values": {"host_band_gap_eV": 6.13, "stable_charges": [1, 0, -1, -3], "transition_levels": [{"charges": "+1/0", "above_valence_band_eV": 2.76, "below_conduction_band_eV": 3.37}, {"charges": "0/-1", "above_valence_band_eV": 3.9, "below_conduction_band_eV": 2.23}, {"charges": "-1/-3", "above_valence_band_eV": 5.51, "below_conduction_band_eV": 0.63}], "capture_of_a_carrier": {"charge_before": 1, "captures": "electron", "zero_phonon_line_eV": 3.37, "relaxation_energy_eV": 0.68, "mean_phonon_energy_meV": 114, "huang_rhys_factor": 5.9, "classical_barrier_to_nonradiative_capture_eV": 2.68, "emission_peak_if_radiative_eV": 2.7, "emission_width_at_300_K_eV": 0.66}}, "structure": {"cell": {"a": 7.752, "c": 5.62}, "sites": [["Si", "6c", 0.082, 0.5125, 0], ["Si", "6c", 0.0863, 0.8329, 0.2921], ["N", "2a", 0, 0, 0.2927], ["N", "2b", "1/3", "2/3", 0.9444], ["N", "6c", 0.0034, 0.6852, 0.0386], ["N", "6c", 0.0455, 0.3902, 0.2727]], "relaxed_in": "r²SCAN", "starting_structure": "a calculated one from the Materials Project"}, "ground_state": {"method": "r²SCAN", "program": "our DFT code", "energy_above_hull_meV_per_atom": 0, "magnetic_order": "none"}, "notes_on_the_results": {"notes": ["Charges from +1 to −3 were calculated, in a supercell of 84 atoms whose images lie 9.6 Å apart. There, at one mean-value k-point, away from Γ, VASP relaxed 58 defect structures with PBEsol, and then, with r²SCAN, the best at each charge that the defect held. A relaxation stops, often at its first step in the second functional, once it is predicted to gain under 4 meV more in the first or 8 meV in the second, and that gain is counted. One that runs out of steps may have up to 50 meV left. The size correction (after Kumagai and Oba) uses a static permittivity of 7.6 to 7.8 by axis. Each of two sites of Si had its own search through the charges. The numbers here are for the site Si1, on which the defect costs least in r²SCAN, to within 0.05 eV, at a charge of 0.", "VASP then relaxed the perfect cell and five of the defect's structures in HSE06, on the same lattice. The perfect cell's atoms moved by up to 0.01 Å, which gained 0.00 eV, and the defect's structures were given the same moves beforehand. The valence-band top is the perfect cell's highest level, moved by r²SCAN's step from its k-point to the true top, and the gap of 6.1 eV is HSE06's by our DFT code.", "With r²SCAN, VASP also relaxed the states that are stable or nearly so in a larger supercell, of 168 atoms whose images lie 13.4 Å apart, and corrected them likewise. That changed their energies by −0.01 eV at +1, −0.03 eV at 0, −0.06 eV at −1, +0.09 eV at −2 and +0.03 eV at −3. HSE06 wasn't run in that cell, and its energies at those charges are given the same changes.", "As the Fermi level rises through the gap, the defect's charge goes from +1 to 0, then −1, then −3. (+1/0) lies 2.76 eV above the valence-band top and 3.37 eV below the conduction-band bottom. (0/−1) lies 3.90 eV above the valence-band top and 2.23 eV below the conduction-band bottom. (−1/−3) lies 5.51 eV above the valence-band top and 0.63 eV below the conduction-band bottom. It takes more than one electron at once (negative U), and there the charge −2 lies 0.34 eV higher.", "Counting from the valence-band top, the study from r²SCAN's energies, in the same gap, has (+1/0) at 2.98 eV; (0/−1) at 4.03 eV; (−1/−3) at 5.54 eV.", "At a charge of +1, it has 4 N at 1.93 Å, where Si had 4 N at 1.74 Å. At a charge of 0, with one unpaired electron and 90% of the atoms' spin on one Nb, it has 4 N at 1.95 to 2.01 Å, where Si had 4 N at 1.74 Å. At a charge of −1, with two unpaired electrons and 92% of the atoms' spin on one Nb, it has 4 N at 1.99 to 2.13 Å, where Si had 4 N at 1.74 Å, and lies 0.3 Å off the site. At a charge of −3, it has 4 N at 2.01 to 2.24 Å, where Si had 4 N at 1.74 Å, and lies 0.4 Å off the site, and one N atom has moved 1.1 Å away from the defect's site.", "The defect's own relaxation in HSE06 gained 0.03 eV at +1, 0.03 eV at 0, 0.00 eV at −1, 0.01 eV at −2 and 0.03 eV at −3.", "At a charge of +1 the defect can capture an electron from the conduction-band bottom, which frees 3.37 eV. The atoms then move, by 0.9 amu^½ Å in mass-weighted distance, and give 0.68 eV to phonons, so the emission peaks at 2.70 eV. Of that relaxation, 0.24 eV is the correction for the cell's size, mostly for the ions' polarisation beyond it. The motion and its forces are only those within the cell. By the forces that set off that motion, the phonons' mean energy is 114 meV, and so the Huang–Rhys factor is 5.9. That makes the band 0.66 eV wide at half its height in the cold, and 0.66 eV at 300 K. The two states' parabolas cross 2.7 eV up, which is the classical barrier to capture without light. Any error in HSE06's gap passes into these energies. Stiff modes rule the phonons' mean energy, so the Huang–Rhys factor is a lower bound. This isn't the light of a transition within Nb's own d or f shells, which wasn't calculated. In our one test, HSE06 put the emission of C in GaN 0.6 eV too low.", "The levels on the other site are only for information, and are from r²SCAN's energies in the first supercell, counted from HSE06's valence-band top. On Si2 it costs 0.50 eV more in mid-gap, and has (+1/0) at 3.10 eV; (0/−1) at 4.17 eV; (−1/−2) at 5.38 eV; (−2/−3) at 5.50 eV.", "HSE06 often makes so wide a gap too narrow, by a few tenths of an eV or, in the widest, by over 2 eV, so levels may lie further from one edge or both than is given, and one just inside the true gap may be missed.", "Another form of this crystal is 3 meV per atom lower, so this one may be unstable to a distortion that this supercell can't hold.", "The functionals r²SCAN, HSE06 and DD-RSH-CAM agree that this defect can turn positive (a donor level) or negative (an acceptor level), and that it is stable at a charge of +1, 0, −1 and −3. A level counts here however deep it is, and needn't dope the crystal. Of the levels that can be compared, (0/−1) differs most: r²SCAN, HSE06 and DD-RSH-CAM put it 66%, 64% and 61% of the way up their gaps, and differ by 5% of the gap. These results aren't independent: each hybrid starts from r²SCAN's structures and spins and tries no other charge, and r²SCAN takes HSE06's band edges.", "Across a series of dopants on Si's site in this crystal, r²SCAN, HSE06 and DD-RSH-CAM mostly agree on the trend of the levels that all three give as values. Among 11 dopants, 38 pairs of those levels have the same charges and lie at least 5% of the gap apart in some functional, and all three put 37 of these pairs in the same order. That leaves out any level that one of them doesn't settle, on which they may agree less. On whether a dopant can turn positive, negative, both or neither anywhere in the gap, they agree for 6 of the 7 whose stable charges all three give."]}, "run_times": {"this_property": ["Our DFT code, r²SCAN single point (28 atoms, 36 k-points): 8 s on 4 vCPUs (AMD EPYC).", "Our DFT code, HSE06 single point with band energies (28 atoms, 24 k-points, bands at 1 k-point): 51 s on 16 vCPUs (AMD EPYC).", "Our DFT code, r²SCAN single point with band energies (28 atoms, 80 k-points, bands at 4 k-points): 10 s on 4 vCPUs (AMD EPYC).", "Our DFT code, r²SCAN DFPT Γ-point phonons, permittivity and Born charges with their ground state (28 atoms, 36 k-points, further k-points of its own for the field's response): 52 s on 16 vCPUs (AMD EPYC).", "pydefect, finite-size charge corrections, 70 runs: 2 to 4 s each on 4 vCPUs, summing to 2.5 min.", "Its runs, timed or not, include those on the perfect crystal, and the semilocal search for the defect's structures."]}}